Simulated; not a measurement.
{"formula": "K2Tl3Cl5", "space_group": "C2/m", "property": "spin–orbit splittings at the band edges", "method": {"name": "r²SCAN with spin–orbit coupling", "program": "dft", "known_error": "In our tests on 11 semiconductors with no atom heavier than tellurium, r²SCAN's split-off energies were typically 5% under the measured ones (in Carrier and Wei, arXiv:cond-mat/0403409), while its gaps are usually too narrow, and its spin splittings have had only one test against measurement (Sakano et al., arXiv:1205.3005)."}, "notes": ["The bands, and so the gap, were made self-consistent with spin–orbit coupling, with no atom moved.", "The crystal has an inversion, which with time reversal keeps every level twofold, so no band's spins are split.", "Coordinates of k are in the reciprocal axes of the conventional cell.", "The remaining notes are on the crystal's structure and ground state.", "Without spin–orbit coupling, the gap in r²SCAN+rVV10 of a halide of Tl or Pb is typically about 10% too narrow.", "With spin–orbit coupling a gap in r²SCAN+rVV10 is usually too narrow, so it needn't be nearer the real one than the gap without."], "values": {"r²SCAN_gap_without_the_coupling_eV": 2.8, "r²SCAN_gap_with_the_coupling_eV": 2.65, "valence_top_at": "near k = (0.97, 0.35, −0.49)", "conduction_bottom_at": "zone-boundary point k = (0.5, 0.5, 0)", "valence_spin_splitting_meV": 0, "valence_spin_splitting_coefficient_α_eV_Å": 0, "conduction_spin_splitting_meV": 0, "conduction_spin_splitting_coefficient_α_eV_Å": 0}, "structure": {"cell": {"a": 16.465, "b": 4.136, "c": 11.322, "beta": 126.67}, "sites": [["K", "4i", 0.1663, 0, 0.7678], ["Tl", "2a", 0, 0, 0], ["Tl", "4i", 0.3901, 0, 0.6361], ["Cl", "2d", 0, 0.5, 0.5], ["Cl", "4i", 0.2209, 0, 0.3022], ["Cl", "4i", 0.3868, 0, 0.0743]], "relaxed_in": "r²SCAN+rVV10", "starting_structure": "a calculated one from the Alexandria database"}, "ground_state": {"method": "r²SCAN+rVV10", "program": "dft", "energy_above_hull_meV_per_atom": 67, "magnetic_order": "none"}, "notes_on_the_results": {"notes": ["Without the coupling, neither edge is a threefold level that lies clear of the other bands, so no split-off energy is given."]}, "run_times": {"this_property": ["r²SCAN single point, 2 runs (10 atoms): 10 s (36 k-points) and 20 s (135 k-points) on 4 vCPUs (Intel Xeon).", "r²SCAN single point with band energies, 2 runs (10 atoms, 36 k-points): 11 s (bands at 88 k-points) and 11 s (bands at 67 k-points) on 16 vCPUs (Intel Xeon).", "r²SCAN single point with band energies (10 atoms, 36 k-points, bands at 30 k-points): 14 s on 4 vCPUs (Intel Xeon).", "r²SCAN+SOC single point with band energies (10 atoms, 36 k-points, with a search for the band edges over many further k-points): 23 s on 16 vCPUs (Intel Xeon).", "Together these used 15 vCPU-minutes."]}}